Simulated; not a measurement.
{"material": "amorphous SiO₂/largely crystalline HfO₂ with an oxide layer of 50% Sc and 50% Ta, at 10.9×10¹⁴ cations/cm²", "family": "thinner and thicker dipole layers between amorphous silica and largely crystalline hafnia", "design": {"dopant": "Ta", "codopant": "Sc", "share": 50, "cations": 12}, "added_cations_1e14_per_cm2": {"Sc": 5.44, "Ta": 5.44}, "method": "Learned potentials made this structure. NEP89 quenched the two films, and PET-MAD relaxed them, and then, with every mass set to 25 u, melted the middle of the stack at 5000 K, held it at 3200 K for 4.5 ps, cooled it to 1400 K in 9 ps and then to 100 K, and relaxed it. r²SCAN at 500 eV (PAW, Γ point, dipole correction) then relaxed it for up to 12 steps, towards 0.12 eV/Å. Atoms tagged 0 stayed where the potentials put them, and those tagged 2 moved as one body. The undoped stacks' and crystalline oxides' values were calculated beforehand in the DFT code, with the same PAW files. A threshold shift is the vacuum step of a blank, which is the same stack with a layer of HfO₂, less this stack's. The blank's layer has as many cations as this one. What HSE06 adds to the blank is taken from a blank with eight. No cell was tested for whether bonds still join the silica to the hafnia.", "check_against_measurements": "At this dose the method failed its check. With La, Al and Y, mean shifts from the blank were 0.37 V off, where predicting no shift gives 0.29, though the three came out in the measured order. From the stack with no layer, which wasn't the check's zero, they were 0.20 V off. The measured values were interpolated or scaled from other doses, and the other elements and quantities are unchecked at this one. Measured with Sc alone, in other stacks: −0.05 V for a whole film of its oxide, with fixed charge taken out (Adachi et al., ECS Transactions 11(4), 157, 2007). Measured with Ta alone, in other stacks: about +0.1 V from a cap of unknown dose (Sato et al., VLSI Symposium 2008).", "limits": "There is no silicon channel, gate metal or fixed charge, and the layer was put at the interface by hand. The potentials have no explicit long-range electrostatics. PET-MAD's energies favour large dipoles more than r²SCAN's do, so it probably exaggerates differences between layers. The slab's free faces can set its gap. The melt's height is fixed by an assumed volume for each oxide, which the added thickness mostly repeats.", "note": "This is one small glass. Its step scatters from glass to glass by 0.6 to 1.2 V, depending on the layer, so only the mean of many is a prediction. A state's shares are as the DFT code divides it among the atoms, and another division would give other shares.", "zero_of_the_shifts": "The blank only adds HfO₂ to HfO₂, which should shift nothing, yet its vacuum step lies 0.41 ± 0.05 V from that of the stack with no layer, for an unknown cause. So the zero of these shifts is unsure by about that much, and those from the blank were mostly more negative than the measured ones. This layer's mean shift is negative from the blank and positive from the stack with no layer, so the calculation doesn't show which way it moves a threshold.", "threshold_shift_of_all_cells_V": {"mean": -0.111, "standard_error": 0.075, "cells": 128, "mean_from_the_stack_with_no_layer": 0.299}, "r2SCAN": {"vacuum_step_hafnia_less_silica_eV": -2.748, "slab_gap_eV": 3.311, "highest_filled_state_shares": {"O": 0.95, "Si": 0.03, "Hf": 0.0, "Ta": 0.0, "Sc": 0.02}, "lowest_empty_state_shares": {"O": 0.37, "Si": 0.0, "Hf": 0.12, "Ta": 0.49, "Sc": 0.02}, "threshold_shift_V": 1.718, "largest_force_left_eV_per_angstrom": 0.109, "dopants": {"Sc": {"effective_coordination_number": 5.38, "oxygen_bond_angstrom": 2.113, "share_of_its_oxygens_on_Si": 0.08, "share_of_its_oxygens_on_Hf": 0.58}, "Ta": {"effective_coordination_number": 4.8, "oxygen_bond_angstrom": 1.928, "share_of_its_oxygens_on_Si": 0.16, "share_of_its_oxygens_on_Hf": 0.36}}, "Si_O_Si_bridges": 45, "oxygens_on_one_Si": 6, "O_O_bonds": 0}, "structure_from_the_learned_potentials": {"cell_angstrom": [10.5, 10.5, 31.0], "elements": "O Si O Si O O Si Si O Si O Si O O O O Si O O O O Si Si O O O Si O O O O O Si O O O O Si O O O O Si O O Si Si Si O O O Si O O Si O O O O O O Si Si O O O O O Si Si Si Si O Hf O O Hf O O O Hf Hf O O O Hf O Hf O Hf O O Hf O O O O Hf O O O O O Hf Hf O O Hf Hf O O Hf Hf O Hf O O Hf O O O O O O O O Hf O Hf O Hf O O O O O O Hf O O O Hf Hf Hf O Ta O O O Ta Ta O O O Ta O Ta O O Ta Sc O O O Sc Sc O O O O Sc O O O O O Sc Sc O O", "tags": "001110000111110001010111100110010101011101101011111100110110000000000011112222222112121111212222121111112121222222222121111222211122121211112111111111111111111111111111111111111111", "positions_angstrom": [[10.264, 2.8, 5.598], [2.263, 7.018, 7.143], [0.672, 5.384, 13.32], [9.145, 8.041, 12.461], [4.118, 6.935, 11.001], [3.798, 2.827, 8.388], [10.419, 5.594, 7.638], [8.931, 3.667, 6.107], [3.517, 6.931, 6.14], [4.628, 6.262, 12.41], [5.651, 3.283, 10.352], [4.035, 3.271, 9.925], [7.955, 4.356, 11.896], [7.289, 0.673, 10.387], [2.628, 7.058, 8.723], [5.298, 7.05, 7.964], [6.586, 6.3, 8.556], [10.317, 9.131, 12.87], [7.691, 7.498, 8.621], [9.196, 7.367, 10.948], [1.378, 5.684, 6.96], [1.388, 9.213, 12.327], [6.215, 8.755, 12.458], [8.979, 2.607, 10.077], [10.095, 0.576, 10.855], [4.754, 1.205, 6.446], [3.985, 2.627, 6.783], [4.576, 0.418, 10.706], [2.368, 0.045, 12.356], [5.816, 10.239, 8.417], [1.142, 0.468, 6.228], [5.64, 7.345, 13.023], [9.658, 3.0, 8.668], [6.085, 8.897, 10.83], [2.437, 2.69, 6.235], [2.002, 7.898, 13.036], [10.167, 6.987, 8.415], [6.497, 4.483, 11.126], [3.484, 4.778, 9.821], [7.805, 8.878, 12.721], [7.506, 3.908, 5.321], [1.118, 8.926, 10.767], [5.939, 10.322, 10.054], [3.308, 9.922, 7.538], [0.21, 0.315, 15.056], [5.055, 7.336, 6.376], [0.135, 9.885, 9.914], [9.076, 7.717, 9.369], [6.6, 5.687, 10.044], [8.343, 1.425, 12.648], [9.256, 9.301, 9.319], [1.844, 6.287, 12.71], [1.452, 8.335, 6.635], [1.031, 9.946, 8.635], [2.949, 6.265, 10.093], [3.103, 2.395, 10.942], [5.306, 8.948, 6.153], [1.671, 6.147, 11.085], [5.471, 4.9, 12.293], [5.923, 6.235, 5.511], [10.247, 4.506, 8.82], [1.723, 9.815, 7.213], [6.281, 4.722, 6.082], [6.855, 5.044, 7.571], [4.933, 3.802, 6.154], [8.547, 2.899, 7.49], [9.44, 5.187, 6.417], [0.447, 2.175, 8.083], [0.943, 2.064, 6.514], [4.836, 10.209, 7.111], [3.597, 1.092, 11.844], [8.63, 1.312, 11.049], [4.108, 9.231, 18.216], [2.36, 1.791, 18.129], [0.621, 6.436, 25.616], [0.616, 8.878, 25.677], [9.37, 2.49, 25.255], [2.367, 6.485, 23.657], [4.116, 6.435, 25.614], [2.368, 1.238, 23.673], [2.367, 7.731, 25.246], [2.405, 1.583, 21.556], [2.367, 0.323, 19.882], [9.367, 9.21, 23.864], [0.542, 7.857, 21.766], [5.87, 2.49, 25.255], [1.996, 2.809, 19.889], [5.837, 1.518, 21.6], [2.637, 8.288, 20.568], [2.279, 6.635, 21.591], [5.864, 6.489, 23.656], [4.17, 2.557, 21.576], [0.62, 5.073, 24.139], [2.368, 3.956, 23.858], [7.619, 8.878, 25.679], [0.618, 3.635, 25.674], [5.896, 0.284, 19.999], [9.368, 7.734, 25.248], [8.047, 5.435, 17.909], [6.142, 5.583, 19.626], [7.636, 5.287, 21.855], [0.943, 8.907, 18.339], [4.07, 0.029, 22.016], [9.323, 6.788, 21.55], [4.118, 10.324, 24.155], [7.638, 7.862, 21.692], [9.371, 6.486, 23.66], [0.537, 4.006, 20.493], [7.619, 10.326, 24.158], [5.87, 3.96, 23.86], [7.619, 1.193, 25.632], [2.368, 2.488, 25.255], [0.618, 10.325, 24.156], [9.372, 3.956, 23.856], [7.621, 5.072, 24.137], [0.621, 1.191, 25.632], [4.116, 8.876, 25.676], [7.796, 4.281, 19.776], [4.119, 1.19, 25.631], [4.115, 5.814, 21.939], [1.983, 5.488, 19.85], [0.516, 2.635, 21.933], [2.27, 8.54, 15.905], [5.869, 9.214, 23.868], [7.622, 3.635, 25.67], [5.869, 1.242, 23.673], [5.867, 7.732, 25.246], [0.612, 0.117, 21.95], [9.284, 1.447, 21.524], [9.361, 0.171, 19.963], [4.118, 5.072, 24.138], [2.367, 9.211, 23.864], [7.413, 7.904, 18.031], [9.369, 1.237, 23.674], [7.469, 2.655, 21.189], [7.616, 6.438, 25.61], [2.644, 0.302, 16.706], [0.652, 9.319, 20.307], [0.652, 5.337, 22.048], [7.654, 0.138, 22.009], [4.117, 3.633, 25.671], [5.972, 1.504, 17.454], [4.153, 9.592, 20.177], [5.986, 6.546, 21.486], [5.515, 9.86, 13.357], [6.027, 6.495, 17.733], [7.289, 2.872, 18.329], [9.55, 8.76, 16.558], [5.532, 8.167, 20.414], [9.315, 1.428, 14.512], [2.32, 5.512, 17.985], [7.817, 0.264, 14.934], [5.544, 7.999, 16.35], [4.367, 1.688, 13.118], [4.003, 9.214, 16.428], [3.31, 5.799, 13.237], [0.857, 9.72, 16.619], [9.415, 8.1, 19.861], [7.556, 0.183, 17.758], [9.278, 4.812, 13.279], [7.543, 9.331, 20.256], [0.459, 0.929, 17.698], [5.262, 0.112, 16.012], [0.744, 6.251, 17.45], [5.88, 1.083, 14.177], [7.558, 3.977, 16.4], [8.378, 4.768, 14.841], [9.055, 6.744, 13.38], [9.992, 3.034, 13.703], [5.975, 5.282, 16.432], [9.097, 1.494, 18.141], [4.293, 1.884, 18.325], [3.987, 6.383, 17.894], [9.019, 2.333, 16.195], [2.251, 3.758, 17.414], [9.544, 2.845, 19.73], [9.418, 7.189, 18.01], [7.515, 9.285, 16.324], [9.517, 5.415, 20.022], [6.221, 2.524, 15.801]]}, "structure_after_r2SCAN": {"cell_angstrom": [10.5, 10.5, 31.0], "elements": "O Si O Si O O Si Si O Si O Si O O O O Si O O O O Si Si O O O Si O O O O O Si O O O O Si O O O O Si O O Si Si Si O O O Si O O Si O O O O O O Si Si O O O O O Si Si Si Si O Hf O O Hf O O O Hf Hf O O O Hf O Hf O Hf O O Hf O O O O Hf O O O O O Hf Hf O O Hf Hf O O Hf Hf O Hf O O Hf O O O O O O O O Hf O Hf O Hf O O O O O O Hf O O O Hf Hf Hf O Ta O O O Ta Ta O O O Ta O Ta O O Ta Sc O O O Sc Sc O O O O Sc O O O O O Sc Sc O O", "tags": "001110000111110001010111100110010101011101101011111100110110000000000011112222222112121111212222121111112121222222222121111222211122121211112111111111111111111111111111111111111111", "positions_angstrom": [[10.264, 2.8, 5.598], [2.263, 7.018, 7.143], [0.597, 5.548, 13.341], [9.061, 8.14, 12.449], [4.088, 6.957, 11.029], [3.798, 2.827, 8.388], [10.419, 5.594, 7.638], [8.931, 3.667, 6.107], [3.517, 6.931, 6.14], [4.598, 6.307, 12.444], [5.589, 3.292, 10.402], [3.99, 3.295, 9.909], [7.914, 4.424, 11.826], [7.235, 0.684, 10.369], [2.628, 7.058, 8.723], [5.298, 7.05, 7.964], [6.586, 6.3, 8.556], [10.268, 9.172, 12.871], [7.691, 7.498, 8.621], [9.139, 7.435, 10.953], [1.378, 5.684, 6.96], [1.312, 9.245, 12.28], [6.138, 8.827, 12.465], [8.944, 2.63, 10.054], [10.029, 0.573, 10.825], [4.754, 1.205, 6.446], [3.985, 2.627, 6.783], [4.521, 0.472, 10.682], [2.262, 0.086, 12.272], [5.816, 10.239, 8.417], [1.142, 0.468, 6.228], [5.623, 7.395, 13.035], [9.658, 3.0, 8.668], [5.996, 8.934, 10.84], [2.437, 2.69, 6.235], [1.994, 7.972, 12.99], [10.167, 6.987, 8.415], [6.425, 4.521, 11.122], [3.482, 4.809, 9.81], [7.735, 9.007, 12.701], [7.506, 3.908, 5.321], [1.016, 8.904, 10.742], [5.88, 10.346, 10.043], [3.308, 9.922, 7.538], [-0.024, 0.515, 14.868], [5.055, 7.336, 6.376], [0.086, 9.898, 9.87], [9.074, 7.733, 9.349], [6.513, 5.717, 10.046], [8.272, 1.553, 12.556], [9.225, 9.319, 9.247], [1.818, 6.358, 12.705], [1.452, 8.335, 6.635], [1.031, 9.946, 8.635], [2.938, 6.283, 10.097], [2.989, 2.426, 10.86], [5.306, 8.948, 6.153], [1.659, 6.158, 11.089], [5.437, 4.94, 12.325], [5.923, 6.235, 5.511], [10.247, 4.506, 8.82], [1.723, 9.815, 7.213], [6.281, 4.722, 6.082], [6.855, 5.044, 7.571], [4.933, 3.802, 6.154], [8.547, 2.899, 7.49], [9.44, 5.187, 6.417], [0.447, 2.175, 8.083], [0.943, 2.064, 6.514], [4.836, 10.209, 7.111], [3.468, 1.135, 11.759], [8.578, 1.337, 10.978], [3.734, 9.384, 17.967], [1.942, 2.086, 17.801], [0.217, 6.888, 25.292], [0.212, 9.329, 25.353], [8.967, 2.941, 24.93], [1.963, 6.937, 23.333], [3.713, 6.886, 25.29], [1.964, 1.689, 23.349], [1.963, 8.183, 24.922], [1.986, 1.981, 21.228], [1.966, 0.678, 19.58], [8.964, 9.662, 23.54], [0.144, 8.245, 21.432], [5.466, 2.941, 24.931], [1.551, 3.141, 19.559], [5.407, 1.947, 21.28], [2.298, 8.703, 20.39], [1.892, 7.0, 21.244], [5.461, 6.941, 23.332], [3.744, 2.983, 21.259], [0.216, 5.524, 23.815], [1.964, 4.407, 23.534], [7.215, 9.329, 25.355], [0.215, 4.086, 25.349], [5.48, 0.74, 19.639], [8.964, 8.185, 24.923], [7.636, 5.652, 17.622], [5.733, 5.945, 19.331], [7.246, 5.706, 21.545], [0.67, 9.106, 18.15], [3.696, 0.466, 21.699], [8.92, 7.196, 21.214], [3.714, 10.776, 23.831], [7.248, 8.268, 21.391], [8.967, 6.937, 23.336], [0.139, 4.397, 20.163], [7.216, 10.777, 23.833], [5.466, 4.412, 23.536], [7.216, 1.644, 25.308], [1.965, 2.939, 24.931], [0.214, 10.776, 23.832], [8.968, 4.407, 23.532], [7.218, 5.523, 23.812], [0.218, 1.642, 25.308], [3.712, 9.328, 25.351], [7.392, 4.655, 19.472], [3.716, 1.642, 25.306], [3.721, 6.21, 21.634], [1.584, 5.855, 19.484], [0.115, 3.069, 21.641], [1.9, 8.719, 15.702], [5.466, 9.666, 23.544], [7.218, 4.086, 25.346], [5.465, 1.693, 23.349], [5.464, 8.184, 24.922], [0.248, 0.54, 21.664], [8.876, 1.887, 21.235], [8.994, 0.555, 19.739], [3.714, 5.523, 23.814], [1.963, 9.662, 23.54], [7.009, 8.099, 17.689], [8.965, 1.688, 23.35], [7.065, 3.069, 20.936], [7.213, 6.889, 25.286], [2.308, 0.517, 16.46], [0.251, 9.707, 20.018], [0.247, 5.739, 21.717], [7.226, 0.561, 21.695], [3.714, 4.084, 25.347], [5.598, 1.712, 17.372], [3.749, 9.994, 19.866], [5.59, 6.958, 21.155], [5.414, 9.918, 13.369], [5.602, 6.722, 17.354], [6.883, 3.14, 18.129], [9.206, 9.004, 16.37], [5.164, 8.622, 20.166], [9.111, 1.656, 14.372], [1.879, 5.817, 17.593], [7.576, 0.517, 14.843], [5.137, 8.198, 16.031], [4.158, 1.76, 13.06], [3.635, 9.443, 16.177], [3.271, 5.87, 13.28], [0.506, 9.889, 16.418], [8.978, 8.509, 19.543], [7.215, 0.381, 17.662], [9.2, 4.964, 13.192], [7.16, 9.75, 19.944], [0.088, 1.101, 17.501], [5.011, 0.293, 15.925], [0.277, 6.519, 17.098], [5.658, 1.234, 14.123], [7.176, 4.158, 16.158], [8.184, 4.849, 14.677], [8.931, 6.873, 13.404], [9.933, 3.205, 13.637], [5.613, 5.494, 16.069], [8.734, 1.763, 17.921], [3.855, 2.174, 18.066], [3.596, 6.604, 17.541], [8.717, 2.569, 16.045], [1.778, 4.044, 17.112], [9.136, 3.225, 19.453], [8.992, 7.403, 17.76], [7.132, 9.541, 16.117], [9.119, 5.829, 19.675], [5.885, 2.682, 15.67]]}, "run_times": ["melt and quench of 2 cells with the learned potential PET-MAD, 64 runs (180 atoms): 2,666 to 7,675 s each on 4 vCPUs (AMD EPYC, Intel Xeon).", "r²SCAN relaxation, 128 runs (180 atoms): 144 to 955 s each on 16 vCPUs (AMD EPYC, Intel Xeon).", "HSE06 single point, 4 runs (180 atoms): 532 to 933 s each on 16 vCPUs (AMD EPYC)."]}